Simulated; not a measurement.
{"material": "amorphous SiO₂/largely crystalline HfO₂ with an oxide layer of 50% Mg and 50% Sc, at 10.9×10¹⁴ cations/cm²", "family": "thinner and thicker dipole layers between amorphous silica and largely crystalline hafnia", "design": {"dopant": "Sc", "codopant": "Mg", "share": 50, "cations": 12}, "added_cations_1e14_per_cm2": {"Mg": 5.44, "Sc": 5.44}, "method": "Learned potentials made this structure. NEP89 quenched the two films, and PET-MAD relaxed them, and then, with every mass set to 25 u, melted the middle of the stack at 5000 K, held it at 3200 K for 4.5 ps, cooled it to 1400 K in 9 ps and then to 100 K, and relaxed it. r²SCAN at 500 eV (PAW, Γ point, dipole correction) then relaxed it for up to 12 steps, towards 0.12 eV/Å. Atoms tagged 0 stayed where the potentials put them, and those tagged 2 moved as one body. The undoped stacks' and crystalline oxides' values were calculated beforehand in the DFT code, with the same PAW files. A threshold shift is the vacuum step of a blank, which is the same stack with a layer of HfO₂, less this stack's. The blank's layer has as many cations as this one. What HSE06 adds to the blank is taken from a blank with eight. No cell was tested for whether bonds still join the silica to the hafnia.", "check_against_measurements": "At this dose the method failed its check. With La, Al and Y, mean shifts from the blank were 0.37 V off, where predicting no shift gives 0.29, though the three came out in the measured order. From the stack with no layer, which wasn't the check's zero, they were 0.20 V off. The measured values were interpolated or scaled from other doses, and the other elements and quantities are unchecked at this one. Measured with Mg alone, in other stacks: −0.2 V (Ritzenthaler et al., ICICDT 2015) and −0.5 V (Sato et al., VLSI Symposium 2008), both at unknown doses. Measured with Sc alone, in other stacks: −0.05 V for a whole film of its oxide, with fixed charge taken out (Adachi et al., ECS Transactions 11(4), 157, 2007).", "limits": "There is no silicon channel, gate metal or fixed charge, and the layer was put at the interface by hand. The potentials have no explicit long-range electrostatics. PET-MAD's energies favour large dipoles more than r²SCAN's do, so it probably exaggerates differences between layers. The slab's free faces can set its gap. The melt's height is fixed by an assumed volume for each oxide, which the added thickness mostly repeats.", "note": "This is one small glass. Its step scatters from glass to glass by 0.6 to 1.2 V, depending on the layer, so only the mean of many is a prediction. A state's shares are as the DFT code divides it among the atoms, and another division would give other shares.", "zero_of_the_shifts": "The blank only adds HfO₂ to HfO₂, which should shift nothing, yet its vacuum step lies 0.41 ± 0.05 V from that of the stack with no layer, for an unknown cause. So the zero of these shifts is unsure by about that much, and those from the blank were mostly more negative than the measured ones.", "threshold_shift_of_all_cells_V": {"mean": -0.558, "standard_error": 0.078, "cells": 127, "mean_from_the_stack_with_no_layer": -0.146}, "r2SCAN": {"vacuum_step_hafnia_less_silica_eV": -0.815, "slab_gap_eV": 4.293, "highest_filled_state_shares": {"O": 0.95, "Si": 0.0, "Hf": 0.05, "Mg": 0.0, "Sc": 0.0}, "lowest_empty_state_shares": {"O": 0.36, "Si": 0.02, "Hf": 0.14, "Mg": 0.07, "Sc": 0.41}, "threshold_shift_V": -0.941, "largest_force_left_eV_per_angstrom": 0.096, "dopants": {"Mg": {"effective_coordination_number": 3.86, "oxygen_bond_angstrom": 2.005, "share_of_its_oxygens_on_Si": 0.42, "share_of_its_oxygens_on_Hf": 0.42}, "Sc": {"effective_coordination_number": 4.69, "oxygen_bond_angstrom": 2.063, "share_of_its_oxygens_on_Si": 0.42, "share_of_its_oxygens_on_Hf": 0.42}}, "Si_O_Si_bridges": 43, "oxygens_on_one_Si": 10, "O_O_bonds": 0}, "structure_from_the_learned_potentials": {"cell_angstrom": [10.5, 10.5, 29.0], "elements": "O O O O O O O O O Si O O Si Si O Si Si Si O O O O O O O Si O O O O O Si O O O O O O O O O O Si Si Si O Si O O O Si O O O Si Si O O Si Si Si O Si O Si Si O O Si O Si Si O Hf O O Hf Hf Hf O O Hf Hf O O O O Hf O O O O Hf Hf Hf Hf Hf O O O O Hf Hf O O O Hf O Hf O O O Hf Hf O O Hf O O Hf O Hf O O O Hf Hf O O O O O O Hf O O O O O O O O O O Mg O O O O O O Sc Mg O Sc Sc O Sc O Mg Mg O O Sc O O O O Mg Sc Mg", "tags": "011011101101010001010010001001110010000111001101111111010001000001001111211122121221111211221111112221122222122211212222221212211111221222121111111111111111111111111111111", "positions_angstrom": [[2.528, 2.356, 7.739], [2.294, 7.471, 10.97], [9.416, 0.391, 10.583], [9.384, 2.866, 5.466], [2.364, 5.845, 13.526], [9.814, 2.786, 11.289], [3.201, 10.128, 13.021], [5.701, 1.542, 8.124], [5.436, 1.972, 10.856], [2.393, 8.362, 9.689], [9.777, 0.232, 5.736], [0.061, 5.704, 12.133], [1.121, 2.605, 8.513], [0.886, 2.395, 11.489], [4.651, 5.591, 5.196], [5.046, 5.304, 8.35], [5.757, 1.38, 6.511], [10.039, 9.617, 9.686], [10.267, 6.33, 7.551], [0.247, 6.94, 15.797], [6.161, 8.542, 7.854], [0.676, 4.146, 8.356], [7.94, 6.63, 11.73], [8.3, 8.687, 6.184], [2.06, 7.514, 8.337], [2.782, 2.344, 6.12], [5.733, 0.202, 12.881], [6.246, 7.569, 5.411], [6.214, 5.723, 7.319], [9.298, 8.366, 10.404], [1.159, 9.526, 9.745], [9.068, 5.401, 11.544], [2.756, 3.814, 5.432], [6.211, 10.37, 6.037], [7.694, 2.34, 9.616], [10.495, 1.789, 7.671], [9.468, 9.701, 8.19], [2.093, 6.323, 6.027], [4.251, 1.66, 5.898], [3.958, 8.95, 9.456], [1.418, 2.097, 10.008], [6.58, 8.502, 10.356], [6.706, 8.83, 6.357], [8.045, 3.649, 6.052], [4.68, 9.5, 13.285], [7.661, 1.675, 12.148], [3.29, 5.213, 6.015], [0.95, 1.073, 12.451], [1.651, 3.618, 12.185], [4.97, 6.586, 9.347], [6.016, 1.732, 12.386], [5.559, 3.99, 9.176], [8.082, 9.077, 12.599], [8.406, 4.533, 12.781], [1.117, 7.121, 7.066], [8.592, 1.801, 10.838], [1.428, 1.684, 5.471], [7.371, 4.934, 5.224], [9.78, 4.975, 8.318], [1.147, 4.92, 13.056], [6.162, 5.963, 5.713], [6.855, 2.518, 6.076], [9.676, 9.382, 6.619], [8.59, 4.231, 7.492], [10.389, 1.69, 6.04], [5.4, 8.181, 9.258], [3.717, 4.89, 7.545], [0.492, 8.458, 6.374], [7.903, 8.21, 11.254], [9.228, 5.181, 9.897], [6.048, 2.465, 9.422], [1.861, 0.278, 13.619], [3.483, 9.073, 23.804], [3.485, 4.199, 18.247], [1.702, 8.34, 18.049], [5.287, 5.497, 17.991], [1.734, 2.672, 23.374], [1.735, 7.921, 23.371], [8.905, 0.882, 16.416], [6.986, 6.632, 23.74], [10.343, 2.761, 19.666], [3.483, 5.257, 22.273], [5.234, 7.92, 23.372], [6.917, 2.866, 19.953], [5.133, 0.205, 18.239], [7.253, 10.068, 16.484], [6.998, 5.467, 20.035], [10.488, 0.008, 22.273], [10.023, 2.445, 15.776], [1.817, 5.586, 17.936], [10.482, 3.823, 23.797], [5.233, 9.388, 21.984], [1.634, 1.727, 19.644], [5.192, 1.661, 19.645], [5.239, 6.823, 19.563], [0.011, 9.489, 18.614], [6.975, 4.137, 18.353], [8.796, 8.135, 18.054], [10.485, 6.633, 23.74], [3.485, 1.383, 23.746], [1.735, 4.137, 21.982], [6.88, 9.504, 18.4], [3.462, 9.513, 18.587], [8.736, 9.392, 21.98], [1.736, 1.41, 21.792], [8.737, 6.662, 21.786], [8.734, 2.67, 23.367], [10.485, 9.075, 23.798], [8.633, 1.709, 19.702], [6.981, 3.821, 23.793], [5.231, 1.408, 21.786], [6.985, 1.382, 23.737], [8.755, 6.79, 19.642], [1.723, 6.829, 19.605], [5.234, 6.66, 21.788], [3.432, 2.779, 19.747], [5.232, 2.671, 23.367], [8.734, 4.14, 21.979], [8.74, 1.412, 21.784], [10.484, 5.256, 22.272], [1.737, 6.659, 21.788], [6.984, 0.005, 22.271], [0.042, 0.287, 20.187], [3.484, 3.824, 23.799], [5.147, 8.211, 17.86], [6.983, 5.257, 22.272], [3.484, 0.006, 22.277], [0.03, 5.523, 20.096], [5.165, 9.21, 14.82], [5.234, 5.855, 14.566], [3.486, 5.466, 19.998], [3.508, 0.258, 20.187], [1.737, 9.385, 21.98], [8.736, 7.923, 23.368], [6.899, 0.279, 20.099], [3.484, 6.632, 23.744], [10.484, 1.382, 23.743], [5.232, 4.138, 21.977], [3.501, 7.994, 19.887], [6.985, 9.073, 23.797], [8.175, 2.536, 17.773], [10.498, 7.98, 19.956], [5.249, 3.011, 17.929], [2.908, 7.609, 15.705], [3.386, 6.992, 12.381], [2.2, 1.247, 14.842], [3.278, 4.14, 16.047], [0.81, 9.588, 13.953], [1.81, 0.284, 18.275], [10.369, 10.0, 16.587], [1.683, 3.014, 17.877], [1.489, 2.755, 15.847], [4.871, 7.528, 15.856], [6.94, 7.97, 19.781], [1.157, 8.645, 15.781], [7.118, 5.944, 13.925], [7.652, 7.446, 15.086], [5.269, 3.973, 15.113], [7.316, 4.394, 15.3], [0.084, 4.332, 18.506], [8.922, 6.887, 16.523], [8.598, 0.425, 14.489], [4.874, 8.129, 12.516], [7.219, 9.418, 14.583], [8.756, 0.153, 18.43], [0.594, 4.355, 14.504], [5.533, 2.805, 13.482], [8.751, 5.404, 18.007], [9.633, 10.259, 12.989], [2.004, 5.885, 15.695], [9.065, 3.675, 14.538]]}, "structure_after_r2SCAN": {"cell_angstrom": [10.5, 10.5, 29.0], "elements": "O O O O O O O O O Si O O Si Si O Si Si Si O O O O O O O Si O O O O O Si O O O O O O O O O O Si Si Si O Si O O O Si O O O Si Si O O Si Si Si O Si O Si Si O O Si O Si Si O Hf O O Hf Hf Hf O O Hf Hf O O O O Hf O O O O Hf Hf Hf Hf Hf O O O O Hf Hf O O O Hf O Hf O O O Hf Hf O O Hf O O Hf O Hf O O O Hf Hf O O O O O O Hf O O O O O O O O O O Mg O O O O O O Sc Mg O Sc Sc O Sc O Mg Mg O O Sc O O O O Mg Sc Mg", "tags": "011011101101010001010010001001110010000111001101111111010001000001001111211122121221111211221111112221122222122211212222221212211111221222121111111111111111111111111111111", "positions_angstrom": [[2.528, 2.356, 7.739], [2.364, 7.411, 10.958], [9.387, 0.322, 10.582], [9.384, 2.866, 5.466], [2.272, 5.827, 13.344], [9.781, 2.779, 11.137], [3.205, 10.184, 12.646], [5.701, 1.542, 8.124], [5.391, 1.97, 10.796], [2.4, 8.333, 9.703], [9.777, 0.232, 5.736], [-0.067, 5.754, 12.018], [1.121, 2.605, 8.513], [0.842, 2.412, 11.396], [4.651, 5.591, 5.196], [5.046, 5.304, 8.35], [5.757, 1.38, 6.511], [10.035, 9.555, 9.676], [10.267, 6.33, 7.551], [0.154, 6.984, 15.435], [6.161, 8.542, 7.854], [0.676, 4.146, 8.356], [7.801, 6.562, 11.587], [8.3, 8.687, 6.184], [2.06, 7.514, 8.337], [2.782, 2.344, 6.12], [5.768, 0.108, 12.689], [6.246, 7.569, 5.411], [6.214, 5.723, 7.319], [9.281, 8.266, 10.303], [1.146, 9.475, 9.786], [8.961, 5.37, 11.457], [2.756, 3.814, 5.432], [6.211, 10.37, 6.037], [7.685, 2.301, 9.533], [10.495, 1.789, 7.671], [9.468, 9.701, 8.19], [2.093, 6.323, 6.027], [4.251, 1.66, 5.898], [3.939, 8.962, 9.422], [1.441, 2.038, 9.968], [6.569, 8.542, 10.293], [6.706, 8.83, 6.357], [8.045, 3.649, 6.052], [4.613, 9.473, 13.046], [7.628, 1.7, 12.047], [3.29, 5.213, 6.015], [0.901, 1.128, 12.373], [1.583, 3.676, 12.023], [4.962, 6.589, 9.34], [6.001, 1.674, 12.293], [5.57, 4.002, 9.177], [8.114, 8.974, 12.479], [8.306, 4.484, 12.678], [1.117, 7.121, 7.066], [8.57, 1.763, 10.757], [1.428, 1.684, 5.471], [7.371, 4.934, 5.224], [9.78, 4.975, 8.318], [1.035, 4.954, 12.889], [6.162, 5.963, 5.713], [6.855, 2.518, 6.076], [9.676, 9.382, 6.619], [8.59, 4.231, 7.492], [10.389, 1.69, 6.04], [5.372, 8.19, 9.238], [3.717, 4.89, 7.545], [0.492, 8.458, 6.374], [7.877, 8.144, 11.141], [9.151, 5.152, 9.835], [6.044, 2.47, 9.396], [1.873, 0.222, 13.372], [3.382, 9.077, 23.336], [3.391, 4.209, 17.84], [1.595, 8.337, 17.653], [5.144, 5.535, 17.486], [1.633, 2.676, 22.906], [1.634, 7.925, 22.903], [8.824, 0.849, 16.05], [6.885, 6.636, 23.272], [10.245, 2.752, 19.227], [3.382, 5.261, 21.805], [5.134, 7.924, 22.904], [6.79, 2.904, 19.388], [5.039, 0.226, 17.788], [7.152, 10.087, 16.133], [6.899, 5.468, 19.506], [10.387, 0.012, 21.805], [10.007, 2.355, 15.419], [1.715, 5.574, 17.551], [10.381, 3.827, 23.329], [5.132, 9.392, 21.516], [1.557, 1.697, 19.188], [5.122, 1.68, 19.166], [5.152, 6.824, 19.12], [-0.098, 9.477, 18.204], [6.918, 4.183, 17.731], [8.658, 8.16, 17.664], [10.384, 6.638, 23.272], [3.385, 1.387, 23.278], [1.634, 4.141, 21.514], [6.795, 9.495, 18.026], [3.379, 9.52, 18.134], [8.636, 9.396, 21.512], [1.636, 1.414, 21.324], [8.637, 6.666, 21.318], [8.633, 2.674, 22.899], [10.384, 9.079, 23.33], [8.518, 1.769, 19.255], [6.881, 3.825, 23.325], [5.13, 1.413, 21.318], [6.885, 1.386, 23.269], [8.645, 6.776, 19.204], [1.624, 6.849, 19.183], [5.133, 6.664, 21.32], [3.388, 2.775, 19.28], [5.132, 2.675, 22.899], [8.633, 4.144, 21.511], [8.639, 1.416, 21.316], [10.383, 5.26, 21.804], [1.636, 6.663, 21.32], [6.884, 0.009, 21.803], [0.008, 0.283, 19.737], [3.384, 3.828, 23.331], [5.099, 8.221, 17.487], [6.882, 5.261, 21.804], [3.384, 0.01, 21.809], [-0.074, 5.52, 19.653], [4.998, 9.218, 14.604], [5.057, 5.729, 14.21], [3.405, 5.471, 19.558], [3.389, 0.263, 19.717], [1.636, 9.389, 21.512], [8.635, 7.928, 22.9], [6.789, 0.313, 19.659], [3.383, 6.636, 23.276], [10.384, 1.386, 23.275], [5.131, 4.142, 21.509], [3.408, 8.002, 19.438], [6.884, 9.077, 23.329], [8.11, 2.541, 17.292], [10.386, 7.972, 19.534], [5.151, 3.049, 17.291], [2.863, 7.569, 15.414], [3.508, 6.82, 12.315], [2.226, 1.058, 14.686], [3.119, 4.102, 15.675], [0.844, 9.493, 13.603], [1.733, 0.292, 17.775], [10.243, 9.933, 16.182], [1.59, 3.022, 17.502], [1.452, 2.676, 15.51], [4.83, 7.451, 15.557], [6.843, 7.978, 19.414], [1.141, 8.643, 15.46], [6.936, 5.864, 13.727], [7.377, 7.404, 14.855], [5.103, 3.862, 15.009], [7.163, 4.401, 15.276], [-0.0, 4.33, 18.085], [8.835, 6.949, 16.126], [8.494, 0.406, 14.159], [4.901, 8.087, 12.333], [7.07, 9.419, 14.278], [8.674, 0.168, 18.06], [0.469, 4.372, 14.317], [5.488, 2.675, 13.431], [8.707, 5.42, 17.546], [9.639, 10.178, 12.802], [1.885, 5.875, 15.424], [8.957, 3.693, 14.433]]}, "run_times": ["melt and quench of 2 cells with the learned potential PET-MAD, 64 runs (171 atoms): 2,186 to 6,576 s each on 4 vCPUs (AMD EPYC, Intel Xeon).", "r²SCAN relaxation, 127 runs (171 atoms): 106 to 808 s each on 16 vCPUs (AMD EPYC, Intel Xeon).", "HSE06 single point, 4 runs (171 atoms): 643 to 748 s each on 16 vCPUs (AMD EPYC)."]}